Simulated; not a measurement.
{"formula": "CdTe", "space_group": "P6_3mc", "property": "dielectric response", "method": {"name": "r²SCAN perturbation theory for the field, and r²SCAN+rVV10 finite displacements for the vibrations, at 0 K", "program": "dft", "known_error": "In our tests against measurements, in r²SCAN, electronic permittivities of main-group and closed-shell compounds were typically 4% too high (65 crystals), and static ones under 20 were 4% off (85, mostly measured at room temperature)."}, "notes": ["In our tests on crystals that have gaps under 1.5 eV and no Pb or Bi, the electronic permittivity was up to 40% off.", "The indices and the reflectance, at normal incidence, hold well below the gap and above the vibrations, and the polarisability is by Clausius and Mossotti's relation. A single permittivity is a mean over directions, and the single index and the reflectance follow from the mean electronic permittivity. The principal indices are listed lowest first, and the birefringence is their spread.", "Tensors have x along a and y in the plane of a and b, and a Born tensor is that of the atom at its site's listed position, with a row for each direction of the field.", "The listed frequencies are harmonic, at Γ and transverse, with each degenerate set given once. Stability away from Γ wasn't calculated.", "The static permittivity is for a cell that keeps its shape, so it leaves out any part from a piezoelectric strain.", "The values leave out spin–orbit coupling.", "The remaining notes are on the crystal's structure and ground state.", "The gap in r²SCAN+rVV10 is typically 20 to 30% too narrow, by our tests.", "With spin–orbit coupling a gap in r²SCAN+rVV10 is usually too narrow, so it needn't be nearer the real one than the gap without."], "values": {"static_permittivity": 10.1, "electronic_permittivity": 7.27, "ionic_permittivity": 2.83, "refractive_index": 2.7, "principal_refractive_indices": [2.689, 2.689, 2.71], "birefringence": 0.02, "reflectance_below_the_gap": 0.211, "electronic_polarisability_Å3_per_formula_unit": 11.2, "static_permittivity_tensor": [[9.95, 0, 0], [0, 9.95, 0], [0, 0, 10.4]], "electronic_permittivity_tensor": [[7.23, 0, 0], [0, 7.23, 0], [0, 0, 7.34]], "born_charges_e": [{"site": "Cd", "mean": 2.18, "tensor": [[2.14, 0, 0], [0, 2.14, 0], [0, 0, 2.25]]}, {"site": "Te", "mean": -2.18, "tensor": [[-2.14, 0, 0], [0, -2.14, 0], [0, 0, -2.25]]}], "infrared_active_frequencies_cm-1": [140, 141], "permittivity_that_each_adds": [1.02, 1.81], "other_optical_frequencies_cm-1": [26, 107, 141, 147], "highest_polar_longitudinal_frequency_cm-1": 167}, "measured": ["Measured on CdTe (zincblende, F-43m): electronic permittivity 7.25.", "Measured on CdTe (zincblende, F-43m): electronic permittivity 7.1 (300 K).", "Measured on CdTe (zincblende, F-43m): electronic permittivity 6.9.", "Measured on CdTe (F-43m): highest zone-centre phonon 141 cm⁻¹ (Raman scattering).", "Measured on CdTe (F-43m): refractive index 2.8 (at 1060 nm, 298 K).", "Measured on CdTe (zincblende, F-43m): refractive index 2.7 (298 K).", "Measured on CdTe (F-43m): refractive index 2.6724 (at 10000 nm, 300 K).", "Measured on CdTe (F-43m): static permittivity 10.31 (0 K, low-frequency capacitance).", "Measured on CdTe (zincblende, F-43m): static permittivity 10.2 (300 K).", "Measured on CdTe (zincblende, F-43m): zone-centre LO phonon 170 cm⁻¹ (300 K).", "Measured on CdTe (zinc-blende, F-43m): zone-centre LO phonon 173 cm⁻¹ (80 K, Raman scattering).", "Measured on CdTe (zincblende, F-43m): zone-centre LO phonon 169 cm⁻¹."], "structure": {"cell": {"a": 4.605, "c": 7.55}, "sites": [["Cd", "2b", "1/3", "2/3", 0], ["Te", "2b", "1/3", "2/3", 0.3742]], "relaxed_in": "r²SCAN+rVV10", "starting_structure": "a calculated one from the Materials Project"}, "ground_state": {"method": "r²SCAN+rVV10", "program": "dft", "energy_above_hull_meV_per_atom": 0, "magnetic_order": "none"}, "notes_on_the_results": {"notes": ["Of the 2.83 that the ions add to the mean permittivity, 1.81 comes from the vibration at 141 cm⁻¹ (kinetic energy 53% Cd and 47% Te) and 1.02 from that at 140 cm⁻¹ (53% Cd and 47% Te). The polar vibrations' mean frequency, weighted by what each adds and taken over inverse squares, is 141 cm⁻¹.", "The lowest optical vibration's kinetic energy is 53% Cd and 47% Te, and the highest one's 64% Te and 36% Cd."]}, "run_times": {"this_property": ["r²SCAN+rVV10 finite-difference Γ-point phonons with their ground state (4 atoms, 196 k-points): 22 s on 16 vCPUs (AMD EPYC).", "r²SCAN DFPT permittivity and Born charges with their ground state (4 atoms, 196 k-points, 1,568-point k-mesh for the field's response in a reduced basis): 4.1 min on 4 vCPUs (AMD EPYC).", "Together these used 22 vCPU-minutes."]}}